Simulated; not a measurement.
{"formula": "Sc4TaIr5", "space_group": "P4/mmm", "property": "Mössbauer parameters", "of": {"nucleus": "193Ir"}, "method": {"name": "r²SCAN", "program": "our DFT code", "known_error": "In our tests its isomer shifts missed 7 measured ones by 0.12 mm/s on average, of a range of 2.5, but none was in an alloy."}, "notes": ["The parameters are for atoms at rest. They are calculated with harder PAW data than usual. Velocities are for the γ ray of 73 keV. The splitting has the sign of eQVzz, for the ground level's tabulated quadrupole moment Q of +751 mb (Stone, IAEA, INDC(NDS)-0833, 2021). A site's number counts its element's sites in the structure's order.", "The hyperfine field rests on the calculated magnetic order, leaves out its orbital and dipolar parts, which can be as large, and isn't given as a value. It has hardly been tested at this nucleus, and may be several times off.", "The isomer shift is against Ir metal, from the density at the nucleus by a straight line that is fitted to the measured shifts of 7 sites. So few sites make the known error itself unsure, and five of them are complex ions, which we calculated in salts of our own choice. We have compared this nucleus's splitting with measurement in only one oxide, where they agreed.", "Spin–orbit coupling is left out, which can move the gradients at and beside Ta and Ir. In our tests it moved some heavy elements' by next to nothing, and Bi's in Bi₂Se₃ by over half.", "The gradients are those of the magnetic state, whose order, uneven filling of the orbitals or slight distortion can give a site a gradient or an asymmetry that the structure's symmetry forbids.", "In our repeats, our DFT code's and VASP's largest splittings of this nucleus differed by over a quarter in 8 of 34 crystals."], "caution": "Some of these results are doubtful; see the notes after them.", "values": {"sites": {"Ir1": {"isomer_shift_mm_per_s": 1.1, "contact_hyperfine_field_T": null}, "Ir2": {"isomer_shift_mm_per_s": 1.22, "contact_hyperfine_field_T": null}, "Ir3": {"isomer_shift_mm_per_s": 1.17, "contact_hyperfine_field_T": null}}, "mean_isomer_shift_mm_per_s": 1.17}, "structure": {"cell": {"a": 3.253, "c": 15.684}, "sites": [["Sc", "2g", 0, 0, 0.2007], ["Sc", "2g", 0, 0, 0.3998], ["Ta", "1a", 0, 0, 0], ["Ir", "1d", 0.5, 0.5, 0.5], ["Ir", "2h", 0.5, 0.5, 0.0942], ["Ir", "2h", 0.5, 0.5, 0.2983]], "relaxed_in": "r²SCAN", "starting_structure": "a calculated one from the Alexandria database"}, "ground_state": {"method": "r²SCAN", "program": "our DFT code", "energy_above_hull_meV_per_atom": 69, "magnetic_order": "ferrimagnetic", "kind_of_order_is_decided_in_this_method": false}, "notes_on_the_results": {"notes": ["At Ir1 the calculation gives a contact hyperfine field of −21.9 T, counted as positive along the crystal's net spin moment.", "At Ir2 the calculation gives a contact hyperfine field of +1.6 T, counted as positive along the crystal's net spin moment.", "At Ir3, a coarser mesh of k-points changes the quadrupole splitting by 0.04 mm/s.", "At Ir3 the calculation gives a contact hyperfine field of +38.2 T, counted as positive along the crystal's net spin moment.", "By Löwdin's projections, Ir1's d orbitals hold 8.12 electrons, and dxy + dx²−y² − (dxz + dyz)/2 − dz² is +0.03, with z along the axis of Vzz; Ir2's d orbitals hold 8.02 electrons, and dxy + dx²−y² − (dxz + dyz)/2 − dz² is +0.06, with z along the axis of Vzz; Ir3's d orbitals hold 8.12 electrons, and dxy + dx²−y² − (dxz + dyz)/2 − dz² is +0.04, with z along the axis of Vzz. These counts move charge from anions to cations, so they compare only between sites with like neighbours, and to about 0.03 electron. A positive imbalance makes Vzz more positive, but uneven p orbitals, which aren't counted, often outweigh it.", "The remaining notes are on the crystal's structure and ground state.", "DFT often gives a metal weak moments that the real one lacks, so this one's may not be real."]}, "run_times": {"this_property": ["Our DFT code, r²SCAN single point with electric field gradients, 2 runs (10 atoms, spin-polarised, 800 eV cutoff): 2.6 min (1,176 k-points) and 3.5 min (2,400 k-points) on 16 vCPUs (AMD EPYC).", "Our DFT code, r²SCAN single point (10 atoms, 512 k-points, spin-polarised): 84 s on 4 vCPUs (AMD EPYC).", "Together these used 1.7 vCPU-hours."]}}